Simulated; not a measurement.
{"material": "amorphous Si₆₇La₁₉Ti₁₄ oxide", "nominal_atomic_percent": {"La": 6.54, "O": 65.58, "Si": 23.06, "Ti": 4.82}, "how_its_cells_were_made": "The learned potential PET-MAD-S 1.6 cooled 6 melts of about 99 atoms (starting temperature 3800 to 4200 K) at 84 to 92 K/ps, with its pressure corrected to DFT's, to 45% of their starting temperature, and then to 300 K in a few ps. VASP, in r²SCAN+rVV10 without spin, then relaxed each glass's atoms and volume at 0 K. Springs kept the hot anions from pairing. So fast a quench leaves more disorder than a real glass has, and the composition may really crystallise or unmix.", "cell": "Number 2 of 6. One cell's values scatter about the glass's.", "atoms_in_the_cell": {"La": 6, "O": 65, "Si": 23, "Ti": 5}, "structure": {"method": "A learned potential's quench, last relaxed in r²SCAN+rVV10 by our DFT code.", "cubic_cell_side_angstrom": 11.39, "positions_angstrom": {"La": [[10.05, 2.37, 4.0], [4.76, 10.68, 4.25], [9.31, 4.85, 1.48], [5.18, 3.1, 5.84], [9.13, 4.22, 7.24], [5.51, 2.46, 9.81]], "O": [[10.61, 9.93, 9.52], [5.74, 10.09, 0.49], [2.84, 10.17, 7.9], [4.41, 4.23, 2.41], [2.87, 6.55, 10.02], [1.34, 7.52, 0.59], [8.0, 6.38, 11.28], [5.51, 6.83, 10.02], [9.45, 7.6, 9.46], [3.16, 1.94, 8.45], [0.43, 5.49, 10.55], [3.91, 9.29, 5.69], [2.15, 7.39, 3.46], [8.1, 9.11, 11.15], [5.95, 2.08, 2.07], [10.86, 3.39, 9.12], [10.37, 0.45, 7.78], [1.23, 0.29, 9.31], [5.6, 0.61, 5.91], [0.69, 7.83, 9.42], [2.19, 4.67, 1.2], [9.32, 3.5, 11.1], [1.49, 4.99, 4.34], [3.89, 8.89, 10.38], [0.15, 9.17, 2.27], [10.67, 0.24, 3.5], [1.03, 2.95, 11.16], [7.1, 6.66, 4.0], [7.79, 10.95, 1.75], [7.71, 0.03, 7.53], [11.29, 3.59, 2.14], [8.67, 2.45, 2.18], [5.15, 0.15, 8.59], [4.9, 7.99, 3.29], [7.27, 1.55, 11.02], [2.12, 0.0, 3.59], [10.67, 8.37, 7.28], [1.84, 8.02, 6.75], [4.01, 6.53, 1.18], [7.32, 4.89, 6.05], [7.14, 8.34, 1.99], [6.91, 4.38, 9.65], [8.97, 4.74, 3.95], [0.37, 9.66, 5.23], [2.16, 2.16, 2.07], [3.44, 9.55, 1.5], [4.1, 7.84, 8.0], [6.45, 4.02, 3.88], [10.31, 1.03, 10.35], [8.73, 2.25, 8.69], [11.31, 6.48, 2.59], [2.43, 3.59, 6.4], [10.09, 7.55, 0.65], [3.65, 0.01, 10.83], [6.7, 9.41, 4.36], [6.81, 4.57, 1.31], [0.05, 7.04, 5.14], [8.94, 2.07, 6.18], [4.61, 4.39, 11.19], [4.43, 4.07, 7.9], [1.2, 2.38, 4.49], [1.9, 4.21, 8.91], [11.11, 3.89, 6.0], [6.35, 2.23, 7.63], [3.83, 1.85, 4.23]], "Si": [[1.18, 3.77, 5.38], [7.2, 9.64, 1.01], [11.05, 0.08, 9.24], [0.73, 3.99, 9.97], [1.26, 3.32, 1.36], [2.96, 3.48, 7.96], [8.85, 7.7, 10.96], [0.03, 7.76, 1.54], [0.4, 8.31, 6.1], [2.39, 1.62, 3.59], [10.71, 8.46, 8.89], [1.36, 6.83, 10.48], [0.92, 6.44, 3.91], [8.92, 1.1, 7.48], [3.78, 4.92, 1.08], [4.13, 7.5, 9.58], [6.17, 0.6, 7.42], [7.52, 5.16, 4.47], [6.54, 8.11, 3.5], [3.23, 8.83, 7.05], [5.93, 3.68, 2.34], [4.17, 10.01, 0.1], [9.72, 2.49, 9.99]], "Ti": [[0.49, 10.44, 3.59], [7.53, 1.35, 1.34], [3.46, 7.85, 2.26], [3.07, 0.14, 9.03], [6.36, 5.44, 10.87]]}}, "density": {"method": "The volume that VASP's r²SCAN+rVV10 gave after the learned potential's quench.", "known_error": "It was 4% from the measured density (root mean square) in 45 oxide glasses and dense films.", "g_per_cm3": 3.1}, "thermal_conductivity": {"method": "Calculated by the harmonic theory of Allen and Feldman, in r²SCAN+rVV10 without spin, by our plane-wave PAW DFT code. That relaxed the cell's atoms again at its volume, to 0.003 eV/Å, and found its force constants by perturbation theory, at 500 eV and Γ. They were interpolated to 4×4×4 wavevectors, with the long-ranged forces of the Born charges. A mode's diffusivity sums its couplings to the others by the heat flux, and we gave that sum's delta function a Gaussian's standard deviation of 1.3 meV, which is four spacings of the lower half of the modes. The modes have Bose–Einstein statistics, and the structure is frozen at every temperature. Anharmonicity, the long free paths of sound waves, any electrons' heat and a film's interfaces are left out.", "known_error": "It usually reads low, and it failed its check on films. For about 55 bulk oxide glasses at room temperature, it gave a median 0.8 of the measured value, and 0.65 to 1.1 for eight in ten. About a quarter of those were measured as diffusivities, which we multiplied by our own heat capacities. For 19 oxide and nitride films the median was 0.8 too, but that range was 0.5 to 1.6, and it predicted the changes between one laboratory's films no better than assuming none. In–Zn and In–Ga–Zn oxides read 0.45 to 0.75, and no oxide of Hf or Zr could be checked. Other temperatures are nearly unchecked, and the cold values can be much lower still, as Si₃N₄'s was at 100 K.", "cautions": ["Some of these results are doubtful; see the notes after them."], "at_300_k_w_per_m_k": 0.703, "along_x_y_and_z_at_300_k_w_per_m_k": [0.709, 0.69, 0.71], "by_temperature_w_per_m_k": {"100 K": 0.372, "150 K": 0.502, "200 K": 0.591, "250 K": 0.655, "300 K": 0.703, "400 K": 0.77, "500 K": 0.814, "600 K": 0.842}, "notes_on_the_results": {"cautions": ["In this cell, some interpolated modes away from Γ are imaginary, and are left out."]}}, "dielectric_response": {"method": "Perturbation theory in r²SCAN+rVV10 by our DFT code, on a shifted 2×2×2 mesh, with the ions' part from the harmonic modes at Γ. One soft mode can dominate that part in a cell.", "known_error": "These weren't themselves checked against measurements. In 356 oxide cells both constants were a median 2% above those of a method in VASP, whose static constant erred by about 25% against measured oxides. That one was 1.6 to 1.8 times too high for five of nine films with much La or Zr, and only 0.4 to 0.6 of the four highest measured constants, those of Nb₂O₅, SrTa₂O₆, LaLuO₃ and a bismuth borate.", "electronic_dielectric_constant": 2.71, "static_dielectric_constant": 7.59, "mean_born_charges_e": {"La": 3.9, "O": -1.85, "Si": 3.38, "Ti": 3.84}}, "run_times": ["r²SCAN+rVV10 relaxation, perturbation theory with a field and Allen–Feldman sums in our DFT code (99 atoms): 552 s on 16 vCPUs (AMD EPYC)."]}